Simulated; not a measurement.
{"step": "CH2CHCHCH* + O* → CH2CHCCH* + OH*", "face": "Rh(100)", "about": "Part of a network of reactions for the thermal atomic layer deposition of Rh on itself. The slab was cut from the crystal at rev-vdW-DF2's lattice (a = 3.811 Å), and is 7.6 Å thick, with its lowest 60% of atoms held. In rev-vdW-DF2 its surface energy is 14% above that of the lowest face that was tried, (111). In rev-vdW-DF2's tests of this slab with Cl, CO and an adatom, a finer k-mesh than the energies' moved an energy of adsorption by up to 0.01 eV (0.6%), a wider cell (where the site was the same) by 0.007 eV (0.4%), and more held layers by 0.02 eV (1.1%), where the percentages are of those energies' mean size.", "method": "Plane-wave PAW DFT in our DFT code. rev-vdW-DF2 made the structures and vibrations, from starts that learned potentials proposed, and r²SCAN+rVV10, optB88-vdW and RPBE are single points on those structures. optB88-vdW is close kin to rev-vdW-DF2, so their agreement shows little, and RPBE has no dispersion, so it binds large fragments too weakly. A star marks what is adsorbed. Each fragment is alone in its cell on a clean face, where a film that grows is crowded and rough. Energies are electronic, with no zero-point energy unless they say so. The slab is Rh80, with its lowest 48 atoms held, in a cell of 1.16 nm² by 22.5 Å, with a dipole correction. Its k-mesh is 2×2 shifted for structures and 3×3 for energies, which are extrapolated from a Gaussian smearing of 0.2 eV. Each energy had a search for lower electronic states. rev-vdW-DF2's also tested for a magnet, and the other methods have spin only where it found one. Wavenumbers are with the slab held still, so by the reduced mass the stretch of a bond to one of its atoms is too low, by up to about half where that atom is much the lighter. Reactants and products are each at their lowest found, and apart, from runs that aren't among those timed here. Atoms count as bonded within 1.22 times the sum of their covalent radii plus 0.1 Å, and hollows of different stacking aren't told apart.", "search": "The learned potential PET-MAD began 18 scans and 40 guesses with the bonds half made, and refined the lowest, which it also tried at 24 other places. Another learned potential climbed from 32 copies of the lowest tops. DFT tried 2 of the lowest paths, and a lower one may exist. Moves between sites and conformers are taken to be faster than the step. One calculator jumped between all these structures, which is the likely cause of any warning on its trajectory's energy.", "known_errors": ["Against 15 barriers of small molecules on Ru, Rh, Ir and NiAl, derived from measurements (three are those of functionals that match molecular beams, one of them RPBE), the mean absolute error was 0.41 eV (46% of the mean size) in rev-vdW-DF2, 0.50 (55%) in r²SCAN+rVV10, 0.35 (39%) in optB88-vdW and 0.16 (18%) in RPBE. On average rev-vdW-DF2 put the 7 from the gas 0.56 eV (77%) too low, the 5 splittings on the surface 0.29 eV (31%) too low and the 3 recombinations 0.28 eV (22%) too high. In rev-vdW-DF2, 29 differences between them of over 0.2 eV (0.87 on average) were 58% off, and 86% had the right sign. So rev-vdW-DF2 missed our pass mark (0.2 eV and 25%, with differences under 50% off and 85% right in sign). RPBE met it. Trends between faces are barely tested. No measured case had a halogen, a precursor or a large ligand, or was on Mo or a silicide.", "A random 162 steps were searched again on PET-MAD alone, about three times as hard and from another seed. In rev-vdW-DF2 its top was over 0.1 eV lower (about 14% of a typical barrier) in 24, and that much higher in 11. Only 10 of the lower ones were converged saddles that lead to the products, and those were at most 0.5 eV lower.", "As a test of the program alone, VASP made r²SCAN+rVV10 single points on the same structures for 1099 steps of smaller fragments without spin. Its barriers differed from our DFT code's by a mean 0.004 eV (0.6% of their mean size), and by at most 0.03."], "outcome": "The top is a saddle that was converged on DFT's forces, with a negative curvature along its mode. DFT relaxations from its two sides gave the structures before and after it. Those could stop at 0.05 eV/Å, so either may be a shelf and no true minimum.", "top_above_the_reactants_eV": {"rev-vdW-DF2": 1.26, "r²SCAN+rVV10": 1.37, "optB88-vdW": 1.31, "RPBE": 1.28, "range": "0.11 eV, 8% of their mean size (0.11 eV without RPBE)"}, "reaction_energy_eV": {"rev-vdW-DF2": -0.37, "r²SCAN+rVV10": -0.42, "optB88-vdW": -0.31, "RPBE": -0.38, "range": "0.11 eV, 30% of their mean size (0.11 eV without RPBE)", "signs": "agree"}, "rates": {"about": "By transition-state theory, at kT/h over the highest in free energy of the top and the two sides, with no tunnelling, diffusion or count of equivalent paths. Where two fragments meet, a constant is per site, and is to be multiplied by both coverages. The adsorbate's atoms vibrate harmonically on a rigid slab, with imaginary modes and those under 50 cm⁻¹ raised to that, which understates the entropy of what is loosely bound.", "°C": [200, 300, 400], "forward": {"rev-vdW-DF2_zero_point_change_to_the_top_eV": -0.15, "rev-vdW-DF2_prefactor_over_the_top_at_300_°C_per_s": "3.9e+12", "log10_rate_constant_per_s": {"rev-vdW-DF2": [0.7, 2.8, 4.3], "r²SCAN+rVV10": [-0.5, 1.8, 3.5], "optB88-vdW": [0.2, 2.4, 3.9], "RPBE": [0.5, 2.6, 4.2], "range": [1.2, 1.0, 0.8], "range_without_RPBE": [1.2, 1.0, 0.8]}}, "backward": {"rev-vdW-DF2_zero_point_change_to_the_top_eV": -0.12, "rev-vdW-DF2_prefactor_over_the_top_at_300_°C_per_s": "4.7e+12", "log10_rate_constant_per_s": {"rev-vdW-DF2": [-3.5, -0.6, 1.4], "r²SCAN+rVV10": [-5.1, -2.0, 0.2], "optB88-vdW": [-3.3, -0.5, 1.5], "RPBE": [-3.7, -0.8, 1.2], "range": [1.8, 1.5, 1.3], "range_without_RPBE": [1.8, 1.5, 1.3]}}}, "in_rev-vdW-DF2": {"apart": {"CH2CHCHCH*": "C to 2 Rh; C to 1 Rh (×3)", "O*": "O to 4 Rh", "CH2CHCCH*": "C to 2 Rh (×2); C to 1 Rh (×2)", "OH*": "O to 2 Rh"}, "along_the_path": {"before": {"eV_against_the_top_on_the_structures_mesh": -1.15, "parting_C3–H4_Å": 1.1, "forming_H4–O10_Å": 2.96, "bonded": "C to 2 Rh; C to 1 Rh (×3); O to 2 Rh"}, "top": {"eV_against_the_top_on_the_structures_mesh": 0.0, "parting_C3–H4_Å": 1.44, "forming_H4–O10_Å": 1.23, "bonded": "C to 2 Rh (×2); C to 1 Rh (×2); O to 2 Rh"}, "after": {"eV_against_the_top_on_the_structures_mesh": -0.61, "parting_C3–H4_Å": 2.58, "forming_H4–O10_Å": 0.98, "bonded": "C to 2 Rh (×2); C to 1 Rh (×2); O to 2 Rh"}}, "at_the_top": {"bonds_to_the_slab_Å": {"C1–Rh(s)": [2.01, 2.09], "C3–Rh(s)": [2.29, 2.31], "C5–Rh(s)": [2.16], "C7–Rh(s)": [2.12], "O10–Rh(s)": [2.0, 2.01]}, "own_bonds_Å": {"C1–C3": 1.43, "C3–C5": 1.44, "C5–C7": 1.47, "H4–O10": 1.23}, "bader_charge_e": -0.92, "bader_charges_e": {"C1": -0.23, "C3": -0.28, "C5": -0.07, "C7": -0.11, "O10": -0.85}, "work_function_eV": {"clean": 5.37, "with_it": 5.03}, "d_band_centre_of_the_bonded_atoms_when_clean_eV": -1.69, "largest_move_of_a_slab_atom_Å": 0.14, "wavenumbers_cm-1": "1551i 115 132 224 268 345 358 376 411 464 482 556 575 647 697 774 890 943 973 1011 1072 1159 1209 1302 1341 1385 2957 2974 2990 3033", "structure_Å": "C1 0.00 0.00 1.61; H2 0.16 -0.74 2.40; C3 -0.86 1.12 1.80; H4 -2.30 1.06 1.83; C5 -0.41 2.46 2.06; H6 -1.11 3.18 2.50; C7 1.03 2.76 2.11; H8 1.67 1.98 2.54; H9 1.27 3.76 2.50; O10 -3.49 1.15 1.52; Rh(s) -1.19 -0.26 0.00; Rh(s) 1.47 -0.15 0.13; Rh(s) -1.11 2.57 0.02; Rh(s) 1.54 2.59 0.06; Rh(s) -3.88 -0.22 0.10; Rh(s) -3.84 2.53 0.13"}}, "run_times": ["a search for a fragment's poses with the learned potential PET-MAD (89 atoms): 625 s on 16 vCPUs (AMD EPYC).", "a search for a step's saddles with the learned potential PET-MAD (90 atoms): 1,927 s on 16 vCPUs (Intel Xeon).", "rev-vdW-DF2 search for a saddle and its ends in our DFT code, with the learned potential PET-MAD choosing the steps (90 atoms): 620 s on 16 vCPUs (AMD EPYC).", "rev-vdW-DF2 relaxation of a slab in our DFT code (80 atoms): 67 s on 16 vCPUs (Intel Xeon).", "rev-vdW-DF2 single point on a slab in our DFT code, with a search for lower electronic states, 3 runs (80 to 90 atoms): 26 to 1,274 s each on 16 vCPUs (AMD EPYC, Intel Xeon).", "r²SCAN+rVV10 single point on a slab in our DFT code, with a search for lower electronic states, 2 runs (80 to 90 atoms): 309 to 399 s each on 16 vCPUs (Intel Xeon).", "optB88-vdW single point on a slab in our DFT code, with a search for lower electronic states, 2 runs (80 to 90 atoms): 98 to 124 s each on 16 vCPUs (Intel Xeon).", "RPBE single point on a slab in our DFT code, with a search for lower electronic states, 2 runs (80 to 90 atoms): 41 to 45 s each on 16 vCPUs (AMD EPYC, Intel Xeon).", "searches for saddles and their ends with a learned potential, and not DFT (90 atoms): 18 s on one shared H100.", "rev-vdW-DF2 force constants of an adsorbate by finite differences in our DFT code, 2 runs (90 atoms): 792 to 1,031 s each on 16 vCPUs (Intel Xeon)."]}